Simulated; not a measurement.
{"material": "amorphous Zr₅₀Bi₃₀Pb₂₀ oxide", "nominal_atomic_percent": {"Bi": 11.32, "O": 62.26, "Pb": 7.55, "Zr": 18.87}, "how_its_cells_were_made": "The learned potential PET-MAD-S 1.6 cooled 6 melts of about 101 atoms (starting temperature 4000 to 4500 K) at 89 to 99 K/ps, with its pressure corrected to DFT's, to 45% of their starting temperature, and then to 300 K in a few ps. VASP, in r²SCAN+rVV10 without spin, then relaxed each glass's atoms and volume at 0 K. Springs kept the hot anions from pairing. So fast a quench leaves more disorder than a real glass has, and the composition may really crystallise or unmix.", "cell": "Number 2 of 6. One cell's values scatter about the glass's.", "atoms_in_the_cell": {"Bi": 12, "O": 63, "Pb": 7, "Zr": 19}, "structure": {"method": "A learned potential's quench, last relaxed in r²SCAN+rVV10 by our DFT code.", "cubic_cell_side_angstrom": 11.795, "positions_angstrom": {"Bi": [[11.39, 4.65, 10.16], [5.46, 9.09, 10.84], [7.24, 10.53, 8.16], [10.27, 5.38, 2.17], [3.64, 0.99, 9.23], [7.92, 6.8, 11.0], [3.03, 9.3, 1.82], [6.93, 1.57, 4.2], [3.6, 2.75, 6.56], [11.43, 9.19, 2.4], [10.64, 8.0, 8.82], [2.05, 7.12, 10.72]], "O": [[10.98, 10.31, 10.7], [10.41, 3.63, 3.56], [5.95, 7.57, 1.24], [9.2, 1.04, 3.85], [8.26, 0.0, 10.02], [5.75, 6.98, 3.92], [5.11, 4.52, 6.4], [0.31, 7.42, 3.46], [7.33, 1.76, 2.04], [0.37, 6.48, 9.08], [8.79, 6.82, 1.15], [5.16, 2.85, 3.85], [5.34, 10.43, 9.09], [2.42, 3.06, 4.9], [7.7, 8.72, 9.04], [3.39, 9.1, 11.2], [6.59, 5.16, 2.47], [9.85, 6.5, 10.32], [10.79, 2.44, 9.8], [9.1, 6.19, 3.71], [9.28, 6.82, 7.59], [3.89, 5.16, 3.65], [2.49, 11.35, 0.79], [6.1, 10.79, 0.21], [0.05, 7.81, 6.82], [8.98, 3.79, 1.41], [2.01, 1.95, 8.11], [2.67, 4.92, 7.37], [2.41, 11.2, 9.43], [10.99, 9.71, 4.59], [3.16, 1.83, 11.05], [2.63, 1.34, 2.81], [3.88, 5.95, 11.75], [3.37, 7.07, 9.11], [1.23, 8.9, 9.55], [6.55, 2.19, 11.32], [6.49, 5.91, 8.83], [7.26, 4.76, 11.26], [7.54, 3.47, 4.74], [0.42, 4.99, 5.33], [1.47, 9.87, 3.3], [11.72, 1.81, 2.1], [4.61, 3.99, 9.46], [2.9, 7.08, 2.35], [0.48, 0.62, 11.2], [7.35, 5.97, 5.81], [2.2, 7.1, 5.51], [1.36, 4.28, 3.03], [11.65, 4.25, 8.07], [5.15, 7.3, 7.03], [1.09, 9.01, 0.76], [2.34, 3.27, 1.05], [0.66, 0.8, 4.63], [3.75, 0.67, 5.81], [11.13, 2.43, 6.13], [1.99, 10.21, 5.93], [4.77, 3.9, 1.24], [9.41, 0.83, 0.48], [1.77, 4.63, 10.47], [8.03, 8.96, 3.39], [4.06, 10.87, 3.35], [10.93, 0.33, 8.31], [7.12, 9.08, 6.41]], "Pb": [[9.21, 8.34, 5.18], [3.0, 9.36, 8.13], [9.37, 4.69, 5.64], [10.5, 0.11, 5.56], [4.57, 0.4, 1.68], [6.84, 3.64, 9.33], [5.13, 8.69, 5.25]], "Zr": [[9.73, 1.99, 2.2], [10.38, 0.37, 10.28], [4.45, 5.72, 8.06], [3.46, 3.97, 11.22], [4.66, 6.11, 1.81], [6.89, 3.64, 1.11], [0.38, 2.91, 4.37], [1.22, 10.4, 10.94], [7.45, 0.51, 11.76], [3.33, 3.29, 2.91], [0.91, 8.73, 5.27], [1.56, 1.42, 0.9], [7.44, 7.28, 2.67], [5.97, 4.93, 4.67], [7.3, 7.18, 7.47], [11.79, 2.14, 8.02], [0.94, 5.82, 7.08], [2.53, 11.67, 4.53], [1.87, 6.03, 3.83]]}}, "density": {"method": "The volume that VASP's r²SCAN+rVV10 gave after the learned potential's quench.", "known_error": "It was 4% from the measured density (root mean square) in 45 oxide glasses and dense films.", "g_per_cm3": 6.78}, "thermal_conductivity": {"method": "Calculated by the harmonic theory of Allen and Feldman, in r²SCAN+rVV10 without spin, by our plane-wave PAW DFT code. That relaxed the cell's atoms again at its volume, to 0.003 eV/Å, and found its force constants by perturbation theory, at 500 eV and Γ. They were interpolated to 4×4×4 wavevectors, with the long-ranged forces of the Born charges. A mode's diffusivity sums its couplings to the others by the heat flux, and we gave that sum's delta function a Gaussian's standard deviation of 0.9 meV, which is four spacings of the lower half of the modes. The modes have Bose–Einstein statistics, and the structure is frozen at every temperature. Anharmonicity, the long free paths of sound waves, any electrons' heat and a film's interfaces are left out.", "known_error": "It usually reads low, and it failed its check on films. For about 55 bulk oxide glasses at room temperature, it gave a median 0.8 of the measured value, and 0.65 to 1.1 for eight in ten. About a quarter of those were measured as diffusivities, which we multiplied by our own heat capacities. For 19 oxide and nitride films the median was 0.8 too, but that range was 0.5 to 1.6, and it predicted the changes between one laboratory's films no better than assuming none. In–Zn and In–Ga–Zn oxides read 0.45 to 0.75, and no oxide of Hf or Zr could be checked. Other temperatures are nearly unchecked, and the cold values can be much lower still, as Si₃N₄'s was at 100 K.", "at_300_k_w_per_m_k": 0.571, "along_x_y_and_z_at_300_k_w_per_m_k": [0.555, 0.548, 0.61], "by_temperature_w_per_m_k": {"100 K": 0.283, "150 K": 0.394, "200 K": 0.475, "250 K": 0.532, "300 K": 0.571, "400 K": 0.618, "500 K": 0.644, "600 K": 0.659}}, "dielectric_response": {"method": "Perturbation theory in r²SCAN+rVV10 by our DFT code, on a shifted 2×2×2 mesh, with the ions' part from the harmonic modes at Γ. One soft mode can dominate that part in a cell.", "known_error": "These weren't themselves checked against measurements. In 356 oxide cells both constants were a median 2% above those of a method in VASP, whose static constant erred by about 25% against measured oxides. That one was 1.6 to 1.8 times too high for five of nine films with much La or Zr, and only 0.4 to 0.6 of the four highest measured constants, those of Nb₂O₅, SrTa₂O₆, LaLuO₃ and a bismuth borate.", "electronic_dielectric_constant": 4.69, "static_dielectric_constant": 21.4, "mean_born_charges_e": {"Bi": 3.9, "O": -2.59, "Pb": 3.01, "Zr": 5.01}}, "run_times": ["r²SCAN+rVV10 relaxation, perturbation theory with a field and Allen–Feldman sums in our DFT code (101 atoms): 773 s on 16 vCPUs (AMD EPYC)."]}